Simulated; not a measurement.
{"formula": "Cd2SnSiP4", "space_group": "I-4", "property": "surface energy and band edges", "of": {"face": "(0 0 1)", "terminations": ["half a plane of P, with CdSi at 1.28 Å beneath it as cut", "half a plane of P, with CdSn at 1.48 Å beneath it as cut"]}, "method": {"name": "r²SCAN on a slab, with HSE06 for the band edges that are marked so", "program": "dft", "known_error": "In our tests on ten faces, ionisation energies were on average 0.4 eV off in HSE06 and 0.8 in r²SCAN, and up to 1.1 and 1.7 too low (MgO), and seven faces' affinities 0.3 and 0.4 eV off on average, and up to 0.9 and 1.2; the surface energy is untested."}, "notes": ["The band edges are the crystal's own, and leave out the face's states in the gap, which either side may hold.", "The cut leaves half of one plane on each side, and a face that ends in a whole plane can have very different values.", "The cut breaks 5.9 Cd–P (2.56 to 2.59 Å), 3.0 Si–P (2.26 Å) and 3.0 Sn–P (2.52 Å) bonds per nm², for the two new faces together.", "The slab's two sides differ, so its energy and stress are their means, and any pair of numbers is in the order of the terminations.", "The slab is bare and stoichiometric. A learned potential (PET-OMat) chose its cut and starting positions, from which r²SCAN relaxed it, with its middle held. A reconstruction may have been missed.", "The values leave out spin–orbit coupling.", "The remaining notes are on the crystal's structure and ground state.", "The gap in r²SCAN is typically 20 to 30% too narrow, by our tests."], "caution": "Some of these results are doubtful; see the notes after them.", "structure": {"cell": {"a": 5.81, "c": 11.054}, "sites": [["Cd", "2a", 0, 0, 0], ["Cd", "2c", 0, 0.5, 0.25], ["Sn", "2b", 0, 0, 0.5], ["Si", "2d", 0, 0.5, 0.75], ["P", "8g", 0.2231, 0.2709, 0.6338]], "relaxed_in": "r²SCAN", "starting_structure": "a calculated one, made by putting other elements into a structure from the Materials Project or the Crystallography Open Database and relaxing it with the learned potential PET-OMat", "slab": {"atoms": 64, "thickness_A": 22.1, "surface_cell": {"a": 5.81, "b": 11.62, "gamma": 90.0}}}, "values": {"mean_surface_energy_J_per_m2": 0.91, "ionisation_energy_eV": [5.83, 5.54], "electron_affinity_eV": [4.25, 3.96], "ionisation_energy_hse06_eV": [6.07, 5.77], "electron_affinity_hse06_eV": [4.11, 3.81], "filled_surface_states_above_valence_top_eV": 0.34, "empty_surface_states_below_conduction_bottom_eV": 0.47, "mean_tensile_surface_stress_averaged_over_directions_N_per_m": 1.2, "outer_atoms_move_out_from_slab_middle_A": [{"P": 0.11}, {"P": 0.05}]}, "ground_state": {"method": "r²SCAN", "program": "dft", "energy_above_hull_meV_per_atom": 4, "magnetic_order": "none"}, "notes_on_the_results": {"notes": ["Relaxing forms new P–P bonds of 2.21 Å.", "It moves Si atoms by up to 1.0 Å, so the values are of a face that has rearranged, and may no longer end as it was cut.", "Another cut of this face gives 1.0 J/m², as the mean of its two sides.", "Another cut of this face, which the learned potential puts about as low or lower, wasn't calculated to the end or failed a check."]}, "run_times": {"this_property": ["The learned potential PET-OMat, first guess at the structure, which DFT may not use (8 atoms): 8 s on 4 vCPUs (AMD EPYC).", "The learned potential PET-OMat, screening and relaxations of candidate slabs, 3 runs (at most 128 atoms): from 54 s (1 face) to 4.7 min (14 faces) on 16 vCPUs, summing to 6.7 min.", "r²SCAN single point, 26 runs: from 16 s (16 atoms, 105 k-points) to 3.7 min (64 atoms, 48 k-points, cell with vacuum) on 16 vCPUs (AMD EPYC), summing to 23 min.", "r²SCAN single point, 9 runs: from 7 s (8 atoms, 54 k-points) to 56 s (48 atoms, 4 k-points, cell with vacuum) on 4 vCPUs (AMD EPYC), summing to 3.3 min.", "r²SCAN relaxation in a fixed cell, 8 runs (cell with vacuum): from 17 s (24 atoms, 9 k-points, 4 steps) to 2.5 min (64 atoms, 12 k-points, 7 steps) on 16 vCPUs (AMD EPYC), summing to 8.0 min.", "r²SCAN single point with band energies, 4 runs (cell with vacuum): from 49 s (40 atoms, 9 k-points, bands at 20 k-points) to 2.7 min (64 atoms, 15 k-points, bands at 22 k-points) on 16 vCPUs (AMD EPYC), summing to 8.0 min.", "r²SCAN single point with band energies (8 atoms, 4×4×4 k-mesh, bands at 1 k-point): 7 s on 4 vCPUs (AMD EPYC).", "HSE06 single point with band energies (8 atoms, 4×4×4 k-mesh, bands at 2 k-points): 25 s on 16 vCPUs (AMD EPYC).", "HSE06 single point, 4 runs (cell with vacuum): from 2.9 min (24 atoms, 4 k-points) to 32 min (48 atoms, 6 k-points) on 16 vCPUs (AMD EPYC), summing to 86 min.", "Together these used 35 vCPU-hours.", "These runs were for 6 cuts of its faces together."]}}